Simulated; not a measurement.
{"formula": "BaCu2SnSe4", "space_group": "Ama2", "property": "lattice thermal conductivity", "of": {"temperature_K": 300}, "method": {"name": "the phonons' Boltzmann equation with three-phonon, four-phonon and isotope scattering, and wave-like tunnelling between branches, on forces from r²SCAN+rVV10", "program": "The DFT code, phono3py 4.13 and FourPhonon 1.3, with our own scripts for the force constants", "known_error": "In our test of r²SCAN near 300 K on 7 crystals with such strongly damped phonons, it was typically a factor of 1.4 from the measured value, and mostly too low."}, "notes": ["The conductivity is a mean over directions, for the perfect lattice as it is at 0 K, whether or not that survives to this temperature.", "The force constants were fitted to the forces in 86 randomly displaced supercells, with Born charges found by perturbation theory with r²SCAN.", "The strongest bonds set the cubic forces' share, which says little of a loosely held atom.", "The carriers' medians are weighted by the heat that each mode carries, and that of the free path needn't be the product of the other two. These medians follow whichever modes still carry the heat, so more scattering can raise them.", "Branches are counted from the lowest at each wavevector.", "The phonons' mesh has 450 wavevectors, and a listed mode's share of the heat is that of all its equivalent wavevectors together. The modes nearest Γ also stand for the longer waves that the mesh misses, so their shares, and those of the lowest frequencies, depend on the mesh.", "Tunnelling between branches is in the conductivity, and is left out of the shares of the heat and of the medians.", "An element's sites are numbered in the order in which the structure lists them.", "Wavevectors q are in the reciprocal axes of the conventional cell.", "The values leave out spin–orbit coupling.", "The remaining notes are on the crystal's structure and ground state.", "r²SCAN+rVV10 puts Cu's and Ag's filled d levels too high, so such a compound's gap is typically 0.6 to 1.1 eV too narrow, and can close."], "caution": "Some of these results are doubtful; see the notes after them.", "values": {"conductivity_W_per_m_K": 1.3, "conductivity_by_axis_W_per_m_K": {"a": 1.3, "b": 1.1, "c": 1.5}, "isotopically_pure_conductivity_W_per_m_K": 1.3, "conductivity_in_100_nm_grains_W_per_m_K": 0.88, "conductivity_by_axis_within_one_100_nm_grain_W_per_m_K": {"a": 0.97, "b": 0.76, "c": 0.92}, "frequency_below_which_heat_is_carried_in_100_nm_grains_cm-1": {"50%": 32, "90%": 60}, "percent_of_heat_by_the_lowest_three_branches_in_100_nm_grains": 78, "lattice_thermal_diffusivity_mm2_per_s": 0.86, "isochoric_heat_capacity_MJ_per_m3_K": 1.53, "heat_carriers": {"median_free_path_nm": 39, "median_speed_km_per_s": 1.9, "median_lifetime_ps": 17, "percent_of_heat_capacity_that_carries_half_the_heat": 0.36}, "frequency_below_which_heat_is_carried_cm-1": {"50%": 27, "90%": 48}, "percent_of_heat_by_frequency_cm-1": {"0 to 20": 29, "20 to 30": 29, "30 to 40": 21, "40 to 50": 12, "50 to 60": 3, "60 to 70": 2, "over 70": 4}, "percent_of_heat_by_branch": {"1": 25, "2": 33, "3": 28, "4": 4, "5": 3, "6": 0, "7 to 48": 7}, "modes_that_carry_the_most_heat": [{"branch": 3, "at": "q = (0, 0, 1/9)", "equivalent_wavevectors": 2, "frequency_cm-1": 22, "speed_km_per_s": 3.9, "lifetime_ps": 78, "percent_of_heat": 7.4}, {"branch": 2, "at": "q = (0, 0, 1/9)", "equivalent_wavevectors": 2, "frequency_cm-1": 11, "speed_km_per_s": 2.0, "lifetime_ps": 150, "percent_of_heat": 3.8}, {"branch": 2, "at": "q = (1/5, 0, 0)", "equivalent_wavevectors": 2, "frequency_cm-1": 12, "speed_km_per_s": 2.0, "lifetime_ps": 100, "percent_of_heat": 2.9}, {"branch": 3, "at": "q = (1/5, 1/5, 1/9)", "equivalent_wavevectors": 8, "frequency_cm-1": 35, "speed_km_per_s": 3.2, "lifetime_ps": 13, "percent_of_heat": 2.9}, {"branch": 2, "at": "q = (1/5, 1/5, 1/9)", "equivalent_wavevectors": 8, "frequency_cm-1": 20, "speed_km_per_s": 1.9, "lifetime_ps": 38, "percent_of_heat": 2.9}, {"branch": 3, "at": "q = (0, 1/5, 1/9)", "equivalent_wavevectors": 4, "frequency_cm-1": 27, "speed_km_per_s": 3.2, "lifetime_ps": 21, "percent_of_heat": 2.6}, {"branch": 2, "at": "q = (0, 1/5, 0)", "equivalent_wavevectors": 2, "frequency_cm-1": 12, "speed_km_per_s": 1.9, "lifetime_ps": 94, "percent_of_heat": 2.5}, {"branch": 3, "at": "q = (1/5, 0, 1/9)", "equivalent_wavevectors": 4, "frequency_cm-1": 31, "speed_km_per_s": 3.6, "lifetime_ps": 16, "percent_of_heat": 2.5}], "heat_capacity_weighted_anharmonic_linewidth_percent_of_frequency": 4.6, "cubic_forces_at_classical_thermal_displacements_percent_of_harmonic": 24, "four_phonon_percent_of_heat_carrying_phonons_scattering": 8, "tunnelling_percent_of_conductivity": 12}, "structure": {"cell": {"a": 11.031, "b": 11.232, "c": 6.745}, "sites": [["Ba", "4a", 0, 0, 0], ["Cu", "8c", 0.1297, 0.2201, 0.404], ["Sn", "4b", 0.25, 0.3514, 0.9044], ["Se", "4b", 0.25, 0.062, 0.253], ["Se", "4b", 0.25, 0.3901, 0.2763], ["Se", "8c", 0.0693, 0.2443, 0.7461]], "relaxed_in": "r²SCAN+rVV10", "starting_structure": "a measured one from the Crystallography Open Database"}, "ground_state": {"method": "r²SCAN+rVV10", "program": "dft", "energy_above_hull_meV_per_atom": 4, "magnetic_order": "none"}, "notes_on_the_results": {"notes": ["The conductivity would be 8% higher without four-phonon scattering, and unchanged in the relaxation-time approximation.", "Our own correction for the longest sound waves, which phono3py's mesh samples poorly, gives 16% of the conductivity.", "The grains' walls are taken to scatter every phonon. The conductivity in grains includes 0.16 W/(m K) of tunnelling, which was calculated again with the walls' scattering added to the modes' widths. The values by axis within one grain include tunnelling.", "Tunnelling isn't calculated again for the mean values without four-phonon scattering and with one isotope of each element, but is held at 0.16 W/(m K).", "By the fitted force constants, the lowest optical mode at Γ is 50 cm⁻¹, with 71% of its kinetic energy on Ba and 23% on Se (19% on Se3); and the lowest mode of the waves that double the cell, at q = (1/2, 0, 0), is 28 cm⁻¹, with 43% of its kinetic energy on Se (24% on Se3 and 11% on Se1), 25% on Ba, 19% on Cu and 13% on Sn. Under 40 cm⁻¹ the fit can be off by tens of cm⁻¹, and can hide a weak instability. A mode can be low because its atoms are heavy, so these shares needn't show which atom is held most loosely.", "At 300 K its phonons are strongly damped. Heat then also shifts their frequencies, which is left out, and can change the value by a third or more.", "A separate calculation of its harmonic spectrum, by frozen waves, found no imaginary mode at its own wavevectors."]}, "run_times": {"this_property": ["Drawing of randomly displaced supercells: 1 s on 4 vCPUs (Intel Xeon).", "r²SCAN+rVV10 single point, 66 runs: from 28 s (48 atoms, 6 k-points) to 8.2 min (80 atoms, 6 k-points) on 4 vCPUs, summing to 2.1 h.", "r²SCAN+rVV10 single point, 20 runs: from 12 s (48 atoms, 6 k-points) to 57 s (80 atoms, 6 k-points) on 16 vCPUs, summing to 11 min.", "r²SCAN+rVV10 single point, 4 runs: from 3 s (64 atoms, 2×2×2 k-mesh) to 5 s (80 atoms, 6 k-points) on one H100 GPU, summing to 15 s.", "r²SCAN DFPT permittivity and Born charges with their ground state (16 atoms, 75 k-points, 144-point k-mesh for the density and further k-points of its own for the field's response): 19 min on 4 vCPUs (Intel Xeon 6975P-C).", "phono3py and FourPhonon, phonon Boltzmann transport with three-phonon scattering and randomly sampled four-phonon processes, after a fit of force constants to given forces (16 atoms, 450 three-phonon q-points): 4.2 min on 16 vCPUs (AMD EPYC).", "Together these used 14 vCPU-hours and 15 s of an H100."]}}